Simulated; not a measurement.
{"step": "Al(CH3)2ClI* → Al(CH3)2I* + Cl*", "face": "Al₃Sc(111)", "about": "Part of a network of reactions for the thermal atomic layer deposition of Al3Sc on itself. The slab was cut from the crystal at rev-vdW-DF2's lattice (a = 4.094 Å), and is 7.3 Å thick, with its lowest 50% of atoms held and Al and Sc outermost. In rev-vdW-DF2 it had the lowest surface energy of 9 endings of 5 low-index faces that aren't polar, each in its smallest cell, at chemical potentials midway between those of the film's equilibria with its two neighbouring solids. In rev-vdW-DF2's tests of this slab with Cl, CO and an adatom, a finer k-mesh than the energies' moved an energy of adsorption by up to 0.03 eV (2.3%), a wider cell (where the site was the same) by 0.04 eV (2.8%), and more held layers by 0.11 eV (7.6%), where the percentages are of those energies' mean size.", "method": "Plane-wave PAW DFT in our DFT code. rev-vdW-DF2 made the structures and vibrations, from starts that learned potentials proposed, and r²SCAN+rVV10, optB88-vdW and RPBE are single points on those structures. optB88-vdW is close kin to rev-vdW-DF2, so their agreement shows little, and RPBE has no dispersion, so it binds large fragments too weakly. A star marks what is adsorbed. Each fragment is alone in its cell on a clean face, where a film that grows is crowded and rough. Energies are electronic, with no zero-point energy unless they say so. The slab is Al48Sc16, with its lowest 32 atoms held, in a cell of 1.16 nm² by 27.5 Å, with a dipole correction. Its k-mesh is 2×2 shifted for structures and 3×3 shifted for energies, which are extrapolated from a Gaussian smearing of 0.2 eV. Each energy had a search for lower electronic states. rev-vdW-DF2's also tested for a magnet, and the other methods have spin only where it found one. Wavenumbers are with the slab held still, so by the reduced mass the stretch of a bond to one of its atoms is too low, by up to about half where that atom is much the lighter. Reactants and products are each at their lowest found, and apart, from runs that aren't among those timed here. Atoms count as bonded within 1.22 times the sum of their covalent radii plus 0.1 Å, and hollows of different stacking aren't told apart.", "search": "The learned potential PET-MAD began 18 scans and 40 guesses with the bonds half made, and refined the lowest, which it also tried at 24 other places. Another learned potential climbed from 32 copies of the lowest tops. DFT tried 3 of the lowest paths, and a lower one may exist. Moves between sites and conformers are taken to be faster than the step. One calculator jumped between all these structures, which is the likely cause of any warning on its trajectory's energy.", "known_errors": ["Against 15 barriers of small molecules on Ru, Rh, Ir and NiAl, derived from measurements (three are those of functionals that match molecular beams, one of them RPBE), the mean absolute error was 0.41 eV (46% of the mean size) in rev-vdW-DF2, 0.50 (55%) in r²SCAN+rVV10, 0.35 (39%) in optB88-vdW and 0.16 (18%) in RPBE. On average rev-vdW-DF2 put the 7 from the gas 0.56 eV (77%) too low, the 5 splittings on the surface 0.29 eV (31%) too low and the 3 recombinations 0.28 eV (22%) too high. In rev-vdW-DF2, 29 differences between them of over 0.2 eV (0.87 on average) were 58% off, and 86% had the right sign. So rev-vdW-DF2 missed our pass mark (0.2 eV and 25%, with differences under 50% off and 85% right in sign). RPBE met it. Trends between faces are barely tested. No measured case had a halogen, a precursor or a large ligand, or was on Mo or a silicide.", "In all 26 whole reactions that were checked against tabulated enthalpies (of metal halides, carbonyls and RuO₄), all four methods put the way from the gaseous precursor to the film too far uphill, by a mean 1.6 to 1.9 eV a molecule (47% to 57% of the mean size). Their spread doesn't show this error, and how it's shared among the steps is unknown.", "A random 162 steps were searched again on PET-MAD alone, about three times as hard and from another seed. In rev-vdW-DF2 its top was over 0.1 eV lower (about 14% of a typical barrier) in 24, and that much higher in 11. Only 10 of the lower ones were converged saddles that lead to the products, and those were at most 0.5 eV lower.", "As a test of the program alone, VASP made r²SCAN+rVV10 single points on the same structures for 1099 steps of smaller fragments without spin. Its barriers differed from our DFT code's by a mean 0.004 eV (0.6% of their mean size), and by at most 0.03."], "outcome": "The top is a saddle that was converged on DFT's forces, with a negative curvature along its mode. DFT relaxations from its two sides gave the structures before and after it. Those could stop at 0.05 eV/Å, so either may be a shelf and no true minimum.", "top_above_the_reactants_eV": {"rev-vdW-DF2": 0.29, "r²SCAN+rVV10": 0.34, "optB88-vdW": 0.3, "RPBE": 0.38, "range": "0.09 eV, 27% of their mean size (0.05 eV without RPBE)"}, "reaction_energy_eV": {"rev-vdW-DF2": -0.22, "r²SCAN+rVV10": -0.23, "optB88-vdW": -0.17, "RPBE": -0.09, "range": "0.14 eV, 79% of their mean size (0.06 eV without RPBE)", "signs": "agree"}, "rates": {"about": "By transition-state theory, at kT/h over the highest in free energy of the top and the two sides, with no tunnelling, diffusion or count of equivalent paths. Where two fragments meet, a constant is per site, and is to be multiplied by both coverages. The adsorbate's atoms vibrate harmonically on a rigid slab, with imaginary modes and those under 50 cm⁻¹ raised to that, which understates the entropy of what is loosely bound.", "°C": [200, 300, 400], "forward": {"rev-vdW-DF2_zero_point_change_to_the_top_eV": -0.01, "rev-vdW-DF2_prefactor_over_the_top_at_300_°C_per_s": "1.3e+12", "log10_rate_constant_per_s": {"rev-vdW-DF2": [9.1, 9.6, 10.0], "r²SCAN+rVV10": [8.6, 9.2, 9.7], "optB88-vdW": [9.0, 9.5, 9.9], "RPBE": [8.1, 8.8, 9.3], "range": [1.0, 0.8, 0.7], "range_without_RPBE": [0.5, 0.4, 0.3]}}, "backward": {"rev-vdW-DF2_zero_point_change_to_the_top_eV": 0.01, "rev-vdW-DF2_prefactor_over_the_top_at_300_°C_per_s": "3.5e+12", "log10_rate_constant_per_s": {"rev-vdW-DF2": [7.0, 8.0, 8.7], "r²SCAN+rVV10": [6.4, 7.5, 8.3], "optB88-vdW": [7.5, 8.4, 9.0], "RPBE": [7.4, 8.3, 9.0], "range": [1.1, 0.9, 0.7], "range_without_RPBE": [1.1, 0.9, 0.7]}}}, "in_rev-vdW-DF2": {"apart": {"Al(CH3)2ClI*": "Cl to 1 Sc; I to 1 Sc", "Al(CH3)2I*": "Al to 2 Al and 1 Sc; I to 1 Sc", "Cl*": "Cl to 1 Al and 1 Sc"}, "along_the_path": {"before": {"eV_against_the_top_on_the_structures_mesh": -0.28, "parting_Al1–Cl10_Å": 2.28, "bonded": "Cl to 1 Sc; I to 1 Sc"}, "top": {"eV_against_the_top_on_the_structures_mesh": 0.0, "parting_Al1–Cl10_Å": 2.6, "bonded": "Cl to 1 Al and 1 Sc; I to 1 Sc"}, "after": {"eV_against_the_top_on_the_structures_mesh": -0.42, "parting_Al1–Cl10_Å": 3.23, "bonded": "Al to 2 Al and 1 Sc; Cl to 1 Al and 1 Sc; I to 1 Sc"}}, "at_the_top": {"bonds_to_the_slab_Å": {"Cl10–Sc(s)": [2.61], "Cl10–Al(s)": [2.62], "I11–Sc(s)": [2.94]}, "own_bonds_Å": {"Al1–C2": 1.96, "Al1–C6": 1.96, "Al1–Cl10": 2.6, "Al1–I11": 2.72}, "bader_charge_e": -0.83, "bader_charges_e": {"Al1": 2.16, "C2": -0.72, "C6": -0.72, "Cl10": -0.85, "I11": -0.71}, "work_function_eV": {"clean": 4.43, "with_it": 4.38}, "d_band_centre_of_the_bonded_atoms_when_clean_eV": 1.95, "largest_move_of_a_slab_atom_Å": 0.22, "wavenumbers_cm-1": "51i 16 21 42 66 76 108 112 118 127 131 152 159 177 229 538 594 652 687 700 702 1176 1179 1390 1393 1395 1401 2925 2930 2999 3000 3012 3014", "structure_Å": "Al1 0.00 0.00 3.40; C2 0.76 -1.70 4.00; H3 0.15 -2.13 4.81; H4 1.79 -1.57 4.36; H5 0.79 -2.43 3.18; C6 -0.11 1.81 4.13; H7 0.87 2.15 4.50; H8 -0.82 1.84 4.97; H9 -0.46 2.52 3.37; Cl10 2.11 0.61 2.02; I11 -2.60 -0.62 2.89; Sc(s) 3.21 -0.47 -0.08; Al(s) 1.81 2.15 -0.09; Sc(s) -2.54 -0.50 -0.04"}}, "run_times": ["a search for a fragment's poses with the learned potential PET-MAD (75 atoms): 730 s on 16 vCPUs (AMD EPYC).", "a search for a step's saddles with the learned potential PET-MAD (75 atoms): 2,261 s on 16 vCPUs (Intel Xeon).", "rev-vdW-DF2 search for a saddle and its ends in our DFT code, with the learned potential PET-MAD choosing the steps, 2 runs (75 atoms): 474 to 1,329 s each on 16 vCPUs (AMD EPYC).", "rev-vdW-DF2 relaxation of a slab in our DFT code (64 atoms): 17 s on 16 vCPUs (AMD EPYC).", "rev-vdW-DF2 single point on a slab in our DFT code, with a search for lower electronic states, 3 runs (64 to 75 atoms): 16 to 313 s each on 16 vCPUs (AMD EPYC).", "r²SCAN+rVV10 single point on a slab in our DFT code, with a search for lower electronic states, 2 runs (64 to 75 atoms): 87 to 136 s each on 16 vCPUs (AMD EPYC).", "optB88-vdW single point on a slab in our DFT code, with a search for lower electronic states, 2 runs (64 to 75 atoms): 23 to 55 s each on 16 vCPUs (AMD EPYC).", "RPBE single point on a slab in our DFT code, with a search for lower electronic states, 2 runs (64 to 75 atoms): 19 to 53 s each on 16 vCPUs (AMD EPYC).", "searches for saddles and their ends with a learned potential, and not DFT (75 atoms): 20 s on one shared H100.", "rev-vdW-DF2 force constants of an adsorbate by finite differences in our DFT code, 2 runs (75 atoms): 723 to 1,018 s each on 16 vCPUs (AMD EPYC, Intel Xeon)."]}